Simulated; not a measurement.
{"formula": "CdGeAsP", "space_group": "Cc", "property": "point defect", "of": {"defect": "Sb on Ge's site"}, "method": {"name": "r²SCAN supercell at one k-point, searched from several starting structures in PBEsol, corrected for its size, and set against HSE06's band edges", "program": "VASP 6.6.1, with our DFT code for the band edges and the permittivity, and pydefect 0.10.1 for the correction", "known_error": "Twenty donors' levels were 0.15 eV from measured ones on average, but the seven deeper than 0.1 eV were 0.4 off and the worst 1.4; formation energies were 0.5 eV off for Schottky and Frenkel pairs, nearly all in halides, and a like calculation of neutral oxygen vacancies was 0.8 eV off."}, "notes": ["Charges from +1 to −1 were calculated, in a supercell of 48 atoms whose images lie 10.8 Å apart. There, at one mean-value k-point, away from Γ, VASP relaxed seven defect structures with PBEsol, and then, with r²SCAN, the best at each charge that the defect held. A relaxation stops, often at its first step in the second functional, once it is predicted to gain under 4 meV more in the first or 8 meV in the second, and that gain is counted. One that runs out of steps may have up to 50 meV left. The size correction (after Kumagai and Oba) uses a static permittivity of 14.8 to 14.9 by axis.", "Only the nearest neighbours are listed, so longer bonds may be left out."], "caution": "Some of these results are doubtful; see the notes after them.", "structure": {"cell": {"a": 8.302, "b": 8.304, "c": 6.871, "beta": 126.49}, "sites": [["Cd", "4a", 0, 0.1343, 0], ["Ge", "4a", 0.0128, 0.3795, 0.5005], ["As", "4a", 0.1481, 0.1378, 0.7493], ["P", "4a", 0.1182, 0.3931, 0.2513]], "relaxed_in": "r²SCAN", "starting_structure": "a calculated one from the Open Quantum Materials Database"}, "values": {"host_band_gap_eV": 1.03, "stable_charges": [1, 0], "transition_levels": [{"charges": "+1/0", "above_valence_band_eV": 1.02, "below_conduction_band_eV": 0.01, "kind": "shallow donor"}], "formation_energy_with_fermi_level_at_valence_band_top_eV": {"+1": 0.31, "0": 1.33}, "formation_energy_with_fermi_level_in_mid_gap_eV": 0.82, "growth_for_these_energies": {"favours_the_defect": "most", "chemical_potentials_from_elements_at_0_K_eV": {"Sb": 0.0, "Ge": -0.07}, "in_equilibrium_with": ["elemental Sb", "solid CdGeAs₂ from the Materials Project", "solid CdP₂ from the Materials Project"]}}, "ground_state": {"method": "r²SCAN", "program": "our DFT code", "energy_above_hull_meV_per_atom": 3, "magnetic_order": "none"}, "notes_on_the_results": {"notes": ["Aligned by the mean electrostatic potential, HSE06's valence-band top lies 0.21 eV below r²SCAN's, and its conduction-band bottom 0.17 eV above r²SCAN's, whose gap is 0.65 eV with the supercell's settings. Unless it is said below, a deep level stays put while those edges move, so its depth changes by that edge's shift.", "The level (+1/0) is shallow: no deeper state of its electron was found by a search that began in PBEsol, and a hydrogen-like model with a calculated band mass of 0.083 free-electron masses binds it by under 0.01 eV.", "At a charge of +1, it has 2 P at 2.50 Å and 2 As at 2.60 Å, where Ge had 2 P at 2.35 Å and 2 As at 2.44 Å.", "These energies put the crystal 3 meV per atom above its competing phases of other formulas, which is within the functional's error, so it is taken as level with them, which narrows the chemical potentials' range or fixes them.", "These numbers aren't settled, and are only for information. With the Fermi level at the valence-band top, the formation energy came out at 3.11 eV at a charge of −1.", "The remaining notes are on the crystal's structure and ground state.", "At its size, the gap in r²SCAN is typically 20 to 40% too narrow, by our tests, and can be under half the real one."]}, "run_times": {"this_property": ["Our DFT code, r²SCAN single point (8 atoms, 60 k-points): 8 s on 4 vCPUs (AMD EPYC).", "Our DFT code, HSE06 single point with band energies (8 atoms, 75 k-points, bands at 3 k-points): 78 s on 16 vCPUs (AMD EPYC).", "Our DFT code, r²SCAN single point with band energies (8 atoms, 5×5×5 k-mesh, bands at 4 k-points): 14 s on 4 vCPUs (AMD EPYC).", "Our DFT code, r²SCAN DFPT Γ-point phonons, permittivity and Born charges with their ground state (8 atoms, 200 k-points, further k-points of its own for the field's response): 4.7 min on 16 vCPUs (AMD EPYC).", "pydefect, finite-size charge corrections, 7 runs: 2 to 3 s each on 4 vCPUs (AMD EPYC), summing to 16 s.", "Its runs, timed or not, include those on the perfect crystal, and any on an element, but not those behind its hull of competing phases."]}}